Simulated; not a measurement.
{"formula": "Tl2TeO3", "space_group": "P2_1/c", "property": "point defect", "of": {"defect": "Nb on Te's site"}, "method": {"name": "HSE06 supercell at one k-point, with the atoms held where r²SCAN+rVV10 left them after a search in PBEsol, and corrected for its size", "program": "VASP 6.6.1, with our DFT code for the band gap and the permittivities, and pydefect 0.10.1 for the correction"}, "notes": ["Charges from +1 to −1 were calculated, in a supercell of 48 atoms whose images lie 9.6 Å apart. There, at one mean-value k-point, away from Γ, VASP relaxed eleven defect structures with PBEsol, and then, with r²SCAN+rVV10, the best at each charge that the defect held. A relaxation stops, often at its first step in the second functional, once it is predicted to gain under 4 meV more in the first or 8 meV in the second, and that gain is counted. One that runs out of steps may have up to 50 meV left. The size correction (after Kumagai and Oba) uses a static permittivity of 17 to 20 by axis.", "Only the nearest neighbours are listed, so longer bonds may be left out.", "In such a compound of Tl, HSE06's gap may be too wide as well as too narrow, and the levels' depths err with it.", "The remaining notes are on the crystal's structure and ground state.", "The gap in r²SCAN+rVV10 is typically 20 to 30% too narrow, by our tests."], "caution": "Some of these results are doubtful; see the notes after them.", "values": {"host_band_gap_eV": 3.1, "stable_charges": [1, -1], "transition_levels": [{"charges": "+1/-1", "above_valence_band_eV": 2.0, "below_conduction_band_eV": 1.1}]}, "structure": {"cell": {"a": 8.877, "b": 4.824, "c": 11.693, "beta": 109.48}, "sites": [["Tl", "4e", 0.0044, 0.2348, 0.3854], ["Tl", "4e", 0.3079, 0.2305, 0.1884], ["Te", "4e", 0.3339, 0.7494, 0.4291], ["O", "4e", 0.1142, 0.7006, 0.3424], ["O", "4e", 0.3312, 0.1384, 0.4265], ["O", "4e", 0.4078, 0.6956, 0.2976]], "relaxed_in": "r²SCAN+rVV10", "starting_structure": "a calculated one from the Materials Cloud three-dimensional crystals database, as copied in the data set Massive Atomic Diversity"}, "ground_state": {"method": "r²SCAN+rVV10", "program": "our DFT code", "energy_above_hull_meV_per_atom": 0, "magnetic_order": "none"}, "notes_on_the_results": {"notes": ["VASP then ran HSE06 on three of the defect's structures and on the perfect cell, with the atoms held. Those are the states that were stable in r²SCAN or might become so, with any other spin that lay lowest in PBEsol but that neither of the two could hold, and the hybrid hasn't tested any other charge. The valence-band top is the perfect cell's highest level, moved by r²SCAN's step from its k-point to the true top, and the gap of 3.1 eV is HSE06's by our DFT code. These values leave out spin–orbit coupling, which narrows the ground state's gap by 0.10 eV.", "As the Fermi level rises through the gap, the defect's charge goes from +1 to −1. (+1/−1) lies 2.00 eV above the valence-band top and 1.10 eV below the conduction-band bottom. It takes more than one electron at once (negative U), and there the charge 0 lies 0.40 eV higher.", "Counting from the valence-band top, the study from r²SCAN+rVV10's energies, in the same gap, has (+1/−1) at 1.81 eV.", "At a charge of +1, it has 4 O at 1.82 to 2.00 Å, where Te had 3 O at 1.88 Å, and lies 0.6 Å off the site, and one O atom has moved 1.7 Å off its site. At a charge of −1, it has 4 O at 1.86 to 1.89 Å, where Te had 3 O at 1.88 Å, and lies 0.3 Å off the site, and one O atom has moved 2.4 Å off its site.", "At a charge of +1, HSE06 leaves a force of 0.8 eV/Å, net of any in the perfect cell, on an atom, so that state might gain up to some tenths of an eV by relaxing.", "Where Nb has a partly filled d or f shell, its levels are less sure, since its structures and spins come from semilocal functionals, and a hybrid too can misplace such a shell. At a charge of −1 the extra electrons spread widely from each of the search's usual starting structures that settled in PBEsol, whose conduction band lies too low. So three distorted starting structures were relaxed again at a k-point where that band lies 0.34 eV higher. The lowest structure that kept those electrons localised was relaxed in r²SCAN+rVV10 at the usual k-point, and kept them there too."], "on_the_method": {"known_error": "Twenty donors' levels were 0.13 eV from measured ones on average, but the eight deeper than 0.1 eV were 0.3 off and the worst 1.2."}}, "run_times": {"this_property": ["Our DFT code, r²SCAN single point (24 atoms, 18 k-points): 15 s on 4 vCPUs (AMD EPYC).", "Our DFT code, r²SCAN single point (24 atoms, 96 k-points): 14 s on 16 vCPUs (AMD EPYC).", "Our DFT code, r²SCAN single point with band energies, 4 runs (24 atoms, 18 k-points): from 8 s (bands at 15 k-points) to 21 s (bands at 74 k-points) on 16 vCPUs (AMD EPYC), summing to 54 s.", "Our DFT code, HSE06 single point with band energies (24 atoms, 18 k-points, bands at 2 k-points): 3.0 min on 16 vCPUs (AMD EPYC).", "Our DFT code, r²SCAN single point with band energies (24 atoms, 50 k-points, bands at 4 k-points): 27 s on 4 vCPUs (Intel Xeon Platinum 8175M).", "Our DFT code, r²SCAN DFPT Γ-point phonons, permittivity and Born charges with their ground state (24 atoms, 36 k-points, further k-points of its own for the field's response): 2.1 min on 16 vCPUs (Intel Xeon 6975P-C).", "pydefect, finite-size charge corrections, 13 runs: 2 to 3 s each on 4 vCPUs (AMD EPYC), summing to 37 s.", "Its runs, timed or not, include those on the perfect crystal, and the semilocal search for the defect's structures."]}}